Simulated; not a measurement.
{"formula": "Mn2B", "space_group": "I4/mcm", "property": "relaxed structure and ground state", "method": {"name": "rev-vdW-DF2", "program": "VASP 6.6.1", "in_general": "The crystal is relaxed with density functional theory in VASP, a plane-wave PAW code, using rev-vdW-DF2, a nonlocal van der Waals functional, with spin. DFT starts from a learned potential's guess (PET-MAD or PET-OMat) where that lies near the starting structure, and from the starting structure too where the guess goes far. A few collinear magnetic orders are tried wherever a moment survives, and the relaxation keeps the starting symmetry unless such an order lowers it. All this is at 0 K, for perfectly ordered crystals, without zero-point energy, spin–orbit coupling or a Hubbard U. VASP gives the energies, forces and stresses, and our own optimiser moves the atoms and the cell, with the stress corrected for the finite cutoff.", "caveats": ["This functional's exchange is a GGA's, which makes a magnetic insulator's gap far too narrow, or closes it. In our test rev-vdW-DF2 gave NiCl₂ 1.0 eV, where HSE06 gave 4.2."]}, "notes": ["This functional's exchange is a GGA's, which makes a magnetic insulator's gap far too narrow, or closes it. In our test rev-vdW-DF2 gave NiCl₂ 1.0 eV, where HSE06 gave 4.2."], "structure": {"cell": {"a": 5.041, "c": 4.111}, "sites": [["Mn", "8h", 0.1592, 0.6592, 0], ["B", "4a", 0, 0, 0.25]], "relaxed_in": "rev-vdW-DF2", "starting_structure": "a measured one from the Crystallography Open Database", "before_relaxation": {"space_group": "I4/mcm", "cell": {"a": 5.148, "c": 4.208}, "sites": [["Mn", "8h", 0.163, 0.663, 0], ["B", "4a", 0, 0, 0.25]]}}, "values": {"volume_Å3_per_atom": 8.7, "density_g_per_cm3": 7.67, "formation_energy_eV_per_atom": -0.439, "band_gap_eV": 0.0, "magnetic_order": "antiferromagnetic", "net_spin_moment_μB_per_formula_unit": 0.0, "largest_atomic_spin_moment_μB": 0.89}, "measured": ["Measured at an unlisted temperature: a = 5.148 Å and c = 4.208 Å (Acta Chemica Scandinavica, 1950; COD 1511237). The relaxed volume is 6.3% smaller. In the measured cell, the relaxed fractional coordinates put every atom within 0.03 Å of its measured place."], "notes_on_the_results": {"notes": ["Relaxed Mn₂B: space group I4/mcm, 6 atoms in the primitive cell, 8.70 Å³ per atom, 7.67 g/cm³", "Neighbours: Mn has 4 B at 2.16 Å and 11 Mn at 2.27 to 2.68 Å. B has 2 B at 2.06 Å and 8 Mn at 2.16 Å.", "Formation energy: −0.439 eV per atom, from antiferromagnetic γ-Mn (space group I4/mmm, not its usual form) and α-rhombohedral B (space group R-3m).", "Magnetism: antiferromagnetic, with no net moment. Spins are opposed in all of the Mn–Mn pairs at 2.27 Å and in all at 2.43 Å. The spins form alternating (110) layers, 1.3 to 2.3 Å apart. The moments within atomic spheres, whose radii are about 0.4 of each atom's shortest bond and so grow with it, are Mn ±0.89 and 0.00 μB. DFT often gives a metal weak moments that the real one lacks, so these may not be real.", "This is the lowest state found from 17 collinear starts. On the structure relaxed from parallel spins, rougher runs with fewer k-points give the states these energies in meV per magnetic atom, by the share of Mn–Mn pairs that are opposed: this order (all at 2.26 Å and all at 2.42 Å), −6.7; all at 2.26 Å, all at 2.42 Å and half at 2.60 Å, −5.9; all at 2.26 Å and none at 2.42 Å (0.4 μB on only half of the Mn), −1.1; no moments, 0. With each relaxed and with the full k-points, this state lies 8.8 meV per magnetic atom below the state without moments. The atoms that count as magnetic here are half of the Mn.", "Band gap (rev-vdW-DF2): none, so it is a metal. The density of states at the Fermi level, averaged over about 0.1 eV, is 0.61 per eV per atom."]}, "run_times": {"this_calculation": ["VASP, rev-vdW-DF2 single point, 21 runs: from 34 s (6 atoms, 8×8×8 k-mesh, light settings) to 12 min (6 atoms, 360 k-points, spin-polarised, light settings) on 16 vCPUs, summing to 57 min.", "The learned potential PET-OMat, finite-difference Hessian to precondition DFT's relaxation, 6 runs (6 atoms): 6 to 9 s each on 4 vCPUs (AMD EPYC), summing to 46 s.", "VASP, rev-vdW-DF2 relaxation, 6 runs (6 atoms): from 2.1 min (7×7×7 k-mesh, 4 steps) to 6.3 min (7×7×7 k-mesh, spin-polarised, 5 steps) on 16 vCPUs, summing to 27 min.", "VASP, rev-vdW-DF2 single point with band energies (6 atoms, 864 k-points, bands at 367 k-points, spin-polarised): 3.3 min on 16 vCPUs (AMD EPYC).", "Together these used 23 vCPU-hours."]}}